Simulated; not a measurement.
{"film": "amorphous In–Ga–Zn oxide (In:Ga:Zn = 3:1:2)", "defect": "one added H", "method": "Plane-wave PAW DFT in VASP 6.6.1, with the potentials In_d, Ga_d_GW, Zn, O and H, at 450 eV, in a periodic amorphous cell of about 72 metal atoms, made self-consistent at the one k-point (¼, ¼, ¼). Each run begins with a rough one in PBEsol, which in a charged cell gives a BRMIX warning, as it starts from neutral atoms. Every run is a single point at a structure that r²SCAN relaxed in our DFT code, in a cell that a learned potential had quenched. A defect's structure is a minimum from a search about one site. It needn't be the lowest there, nor its charge the stable one. The cell has one defect for about 100 O, and a uniform background cancels any charge. Its O are matched to the perfect film's by the least movement, which also names any vacant site, and a distance from the defect is from the nearest of that site and its H. r²SCAN and LAK are meta-GGAs, and HSE06 is a screened hybrid. A shift is a core electron's binding energy, as XPS sees it, less its element's mean in the perfect cell. An initial-state shift has no hole, and is that of the depth of r²SCAN's 1s level, for the metals too. A shift with the hole comes from the cost in total energy of taking an electron from one atom's O 1s, In 3d, Ga 2p or Zn 2p shell and out of the cell, while the valence electrons relax, without spin, and the atoms and the other core electrons are held. That cost less the 1s level's depth is set against its mean over eight O, or two atoms of that metal, drawn at random from the perfect cell, and the difference is added to the initial-state shift. A defect's cell is aligned with the perfect one on the levels of the half of the atoms that lie furthest from the defect. The atoms described are any hydroxyl's O, the nearest metal to any H on metal and, where electrons are trapped, the nearby metal or pair of metals whose spheres gain most s electrons in r²SCAN. Beside an H, those must also match the metals that hold the electrons in our DFT code. If that leaves no O or no metal, the most changed one is added, which is that within 4 Å whose 1s level the defect moves most, up or down. In, Ga and Zn count as bonded to O within 2.65, 2.35 and 2.5 Å, and to H within 2.45, 2.2 and 2.25, and H to O within 1.3.", "film's_making": "The film is modelled by 7 cubic, periodic and stoichiometric cells of 168 atoms, with no surface and no hydrogen of their own. A learned potential cooled each from a melt, at 10 K/ps from 1,900 to 700 K, at no pressure. 1 more of this film's cells was dropped for beginning to crystallise. r²SCAN relaxed the cells to zero pressure, though a cube keeps a shear stress of about 1 GPa, and aged them: it put a vacancy (neutral, and +2) or a proton at each O, or a hydride beside each metal atom, relaxed, undid that and relaxed again, and kept any form that was over 0.04 eV lower with no O–O or metal–metal bond. A wider search can still find lower ones. A sputtered or ALD film isn't made so, and its structure may differ.", "known_errors": "An initial-state shift can have the wrong sign beside a defect: in our first 450 or so defects, r²SCAN's hole added 0.4 to 1.0 eV at a hydroxyl, and took 0.3 to 1.0 eV from a metal with trapped electrons, 0.2 ± 0.1 from a hydride's metal and 0.1 ± 0.2 from an O beside a vacancy. Beside a charged defect that was alone, with no free carriers, the shifts would be roughly 0.2 eV higher for each positive charge and lower for each negative one, which can be 100% of them, and that isn't added. The few drawn atoms leave the zero of the shifts with a hole unsure by about 0.04 eV, or 8% of a shift of 0.5 eV. In five defects' cells, a cutoff of 600 eV or four k-points moved r²SCAN's shifts by at most 0.01 eV, or 2% of their mean size. Between gases, such shifts were within about 5% of those of PySCF with all electrons, though each metal had only two or three gases. No larger cell was tried, and no second code has repeated a film.", "lab_check": "Against hydroxyls' measured O 1s shifts in eight crystalline hydroxides and oxyhydroxides, r²SCAN's were 14% (0.16 eV) off on average, mostly too small, which passes our bar of 25%. LAK's and HSE06's were 12% off. In amorphous InGaZnO₄, ZnGa₂O₄ and ZnAl₂O₄, seven separations of O 1s from a metal's line, less the same in that metal's own oxide, were 92% (0.23 eV) off in r²SCAN, which misses that bar, though the sources themselves scatter by 0.1 to 0.3 eV. The shifts of metal–metal bonds in GaSe and InSe had the right sign and were 33% too small, but are too few for a test. No shift at a vacancy or a hydride was checked.", "series": "XPS shifts: added H atoms in amorphous In–Ga–Zn oxide (In:Ga:Zn = 3:1:2)", "cell": {"name": "cell 6, site 90", "atoms_with_no_defect": "In36 Ga12 Zn24 O96", "side_Å": 12.86, "film's_density_g/cm³": 6.19}, "charge": "−1", "hydrogen_is": "H on metal", "atoms_within_4_Å_of_the_defect_or_described_below,_by_their_numbers_in_this_cell,_xyz_in_Å": "H 168: 0.00 0.00 0.00; In 26: -1.65 -0.02 -0.75; Zn 57: 1.16 0.33 -1.57; O 103: 0.92 -1.93 1.57; O 137: -2.02 1.66 0.52; O 147: 2.67 0.19 -0.09; O 131: 0.68 1.32 2.24; O 127: -0.67 0.42 -2.58; Ga 47: 2.18 -1.60 0.27; O 150: 1.48 -1.86 -1.37; In 35: 0.16 2.65 0.74; O 119: 0.74 2.42 -1.33; Zn 64: 0.61 -0.54 2.80; O 90: -1.81 -2.06 -1.26; In 9: -0.13 -3.24 -1.55; In 29: 2.85 1.26 1.80; O 156: 1.89 -0.23 -3.41; Zn 55: -3.29 0.92 1.92; In 6: -0.73 2.50 -3.00; O 151: -3.59 0.23 -1.73; O 162: -3.07 -1.09 2.32", "about_this_form": ["This form came from a search for H on metal, which usually isn't the lowest at this charge: in r²SCAN a hydroxyl beside a metal–metal bond is often lower.", "The film doesn't go back once this defect is undone, so its changes include a lasting rearrangement."], "atoms": [{"line": "O 1s of atom 131", "is": "the most changed O within 4 Å", "neighbours_(and_how_many_O_each_metal_has)": "Zn at 1.94 Å (4 O), In at 2.08 Å (6 O), In at 2.21 Å (6 O), In at 2.28 Å (6 O)", "from_the_defect_Å": 2.69, "in_the_perfect_film": "Zn at 1.98 Å (4 O), In at 2.12 Å (6 O), In at 2.19 Å (5 O), Zn at 2.43 Å (6 O)", "moved_from_there_Å": 1.96, "initial-state_shift_in_r²SCAN_eV": -0.45, "of_which_the_change_from_the_perfect_film_eV": -0.36, "shift_with_the_hole_eV": {"r²SCAN": -0.48, "LAK": -0.51, "HSE06": -0.5}}, {"line": "In 3d of atom 26", "is": "the nearest metal to an H on metal", "neighbours": "O at 2.11, 2.12, 2.14 and 2.19 Å; H at 1.82 Å; nearest metal Zn at 2.95 Å", "from_the_defect_Å": 1.82, "in_the_perfect_film": "O at 2.09, 2.10, 2.12, 2.19 and 2.26 Å; nearest metal Zn at 3.06 Å", "moved_from_there_Å": 0.15, "initial-state_shift_in_r²SCAN_eV": 0.04, "of_which_the_change_from_the_perfect_film_eV": -0.11, "shift_with_the_hole_eV": {"r²SCAN": -0.13, "LAK": -0.15, "HSE06": -0.12}}], "other_atoms_within_4_Å": {"columns": "the atom (and its neighbours), its distance from the defect in Å, its initial-state shift in r²SCAN, and the change in that from the perfect film, in eV", "rows": ["Zn 57 (5 O and 1 H, was 6 O) 1.98 0.16 0.09", "O 103 (GaZn3) 2.65 -0.17 0.10", "O 137 (In2GaZn) 2.67 0.41 0.22", "O 147 (InGaZn2) 2.67 0.25 0.03", "O 127 (In2Zn2) 2.70 -0.38 -0.18", "Ga 47 (4 O) 2.72 -0.18 -0.07", "O 150 (In2GaZn) 2.75 -0.27 -0.09", "In 35 (6 O) 2.76 -0.04 0.01", "O 119 (In3Zn) 2.86 0.07 0.07", "Zn 64 (4 O) 2.92 -0.11 -0.43", "O 90 (In3) 3.02 -0.15 -0.15", "In 9 (5 O) 3.59 -0.17 -0.02", "In 29 (6 O) 3.59 -0.41 -0.34", "O 156 (In2Zn2) 3.90 -0.10 -0.07", "Zn 55 (4 O) 3.92 0.08 0.05", "In 6 (6 O) 3.97 -0.30 -0.02", "O 151 (In3Zn) 3.99 0.16 0.11", "O 162 (InGaZn) 4.00 0.06 -0.15"]}, "initial-state_shifts_in_r²SCAN_of_the_cell's_96_O": {"mean_change_from_the_perfect_film_of_the_11_within_4_Å_eV": -0.04, "greatest_eV": {"here": 0.9, "at_the_same_sites_in_the_perfect_film": 1.0}, "number_over_+0.8_eV": {"here": 2, "at_the_same_sites_in_the_perfect_film": 3}}, "rough_addition_to_the_shifts_beside_the_defect_if_it_were_alone,_with_no_background_or_free_carriers,_as_a_point_charge_in_the_film's_calculated_static_permittivity_eV": -0.19, "mean_seconds_for_one_hole_on_16_vCPUs,_with_the_last_two_starting_from_r²SCAN's_orbitals": {"the start in PBEsol": 221, "r²SCAN": 399, "LAK": 504, "HSE06": 2513}, "run_times": ["r²SCAN ground state, with core levels and field gradients, in VASP, 2 runs (168 to 169 atoms): 655 to 914 s each on 16 vCPUs (AMD EPYC, Intel Xeon).", "single points with a core hole in r²SCAN, then LAK, then HSE06, in VASP, 2 runs (169 atoms): 2,608 to 4,669 s each on 16 vCPUs (AMD EPYC, Intel Xeon).", "LAK ground state, with core levels and field gradients, in VASP (169 atoms): 1,122 s on 16 vCPUs (AMD EPYC).", "HSE06 ground state, with core levels and field gradients, in VASP (169 atoms): 4,045 s on 16 vCPUs (AMD EPYC)."]}